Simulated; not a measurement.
{"formula": "Tl3Bi2NpS6", "space_group": "C2/m", "property": "band gap", "method": {"name": "HSE06, without phonons or spin–orbit coupling", "program": "dft", "known_error": "We have no test on such magnets, and in our tests on four magnetic dioxides of actinides HSE06 missed the measured gap by 0.3 eV on average."}, "notes": ["Whether the gap is direct is judged in the zone of the magnetic cell, which is twice as large as the crystal's primitive cell and folds its bands.", "Spin–orbit coupling, which is left out, may narrow or close this gap.", "In our tests on 266 insulators with bismuth, it took 0.45 eV off the gap in the median, and up to 1.7.", "HSE06 with spin–orbit coupling isn't set up here for magnets.", "The remaining notes are on the crystal's structure and ground state.", "A partly filled 5f shell has several states in r²SCAN, and a calculation can end in one that is up to 0.1 eV per atom above the lowest, with another gap and another ranking of the magnetic orders.", "The ground state's moments on neptunium are the spins alone, without the orbital moments that spin–orbit coupling brings. The real moments on neptunium, and their order, may be quite different, or they may vanish.", "r²SCAN puts the filled 5f levels of neptunium too high and the empty ones too low, so the real gap may be much wider than r²SCAN's.", "The ground state's two gaps alone don't show whether spin–orbit coupling has inverted the bands.", "r²SCAN+rVV10 can choose the wrong magnetic order, or give one to a crystal that really has none."], "caution": "The crystal's structure or ground state is in some doubt; see the notes after the results.", "structure": {"cell": {"a": 7.147, "b": 12.285, "c": 7.735, "beta": 107.63}, "sites": [["Tl", "2a", 0, 0, 0], ["Tl", "4g", 0, 0.3332, 0], ["Bi", "4h", 0, 0.1666, 0.5], ["Np", "2d", 0, 0.5, 0.5], ["S", "4i", 0.2357, 0, 0.7074], ["S", "8j", 0.2368, 0.3345, 0.71]], "relaxed_in": "r²SCAN+rVV10", "starting_structure": "a calculated one from the Alexandria database"}, "values": {"band_gap_eV": 1.23, "gap_type": "indirect", "least_direct_gap_eV": 1.32, "band_gap_with_spin_orbit_eV": null}, "ground_state": {"method": "r²SCAN+rVV10", "program": "dft", "energy_above_hull_meV_per_atom": 10, "band_gap_eV": 0.43, "band_gap_with_spin_orbit_eV": 0.18, "magnetic_order": "antiferromagnetic", "kind_of_order_is_decided_in_this_method": false}, "notes_on_the_results": {"notes": ["The remaining notes are on the crystal's structure and ground state.", "The magnetic order is undecided, since the lowest states are too close to rank with confidence."]}, "run_times": {"this_property": ["HSE06 single point with band energies, 2 runs (24 atoms, 18 k-points, bands at 6 k-points, spin-polarised): 14 to 42 min each on 32 vCPUs (Intel Xeon).", "PBEsol+U single point, with its SCF unconverged (24 atoms, 4 k-points, spin-polarised): 11 min on 4 vCPUs (Intel Xeon).", "PBEsol+U single point, 2 runs (24 atoms, 4 k-points, spin-polarised): 19 s to 8.8 min each on 4 vCPUs (Intel Xeon).", "PBEsol+U search for the lowest filling of the orbitals (24 atoms, 4 k-points, spin-polarised, light settings): 5.7 min on 4 vCPUs (Intel Xeon).", "Together these used 32 vCPU-hours."]}}